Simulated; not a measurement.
{"formula": "LiB3O5", "space_group": "Pna2_1", "property": "relaxed structure and ground state", "method": {"name": "HSEsol", "program": "dft", "in_general": "The crystal is relaxed with density functional theory in a plane-wave PAW code, using HSEsol, a hybrid of PBEsol with a quarter of exact exchange at short range, with spin. DFT starts from a learned potential's guess (PET-MAD or PET-OMat) where that lies near the starting structure, and from the starting structure too where the guess goes far. A few collinear magnetic orders are tried wherever a moment survives, and the relaxation keeps the starting symmetry unless such an order lowers it. All this is at 0 K, for perfectly ordered crystals, without zero-point energy, spin–orbit coupling, a Hubbard U or long-range dispersion forces. Here r²SCAN relaxes each crystal first and searches its magnetic orders. HSEsol then relaxes it again on a coarser k-mesh, and its energy is corrected to the usual mesh by the change that r²SCAN shows between the two. In HSE06, where we tested it, that leaves an error of about 2 meV per atom in an insulator, and up to 20 in a metal. Where both functionals give a crystal no moments and a gap of over 0.15 eV, and r²SCAN shows that the coarser mesh displaces its structure, that is corrected in the same way.", "caveats": ["HSEsol keeps HSE06's screening length, which HSE06's authors chose partly by its agreement with 13 solids' measured band gaps, and this crystal may have been among them."]}, "structure": {"cell": {"a": 8.323, "b": 7.3, "c": 5.176}, "sites": [["Li", "4a", 0.0825, 0.0682, 0], ["B", "4a", 0.0093, 0.6648, 0.1353], ["B", "4a", 0.1574, 0.7475, 0.758], ["B", "4a", 0.1946, 0.4412, 0.9396], ["O", "4a", 0.0588, 0.7984, 0.9614], ["O", "4a", 0.0846, 0.5025, 0.139], ["O", "4a", 0.1159, 0.2933, 0.7929], ["O", "4a", 0.1604, 0.8722, 0.5628], ["O", "4a", 0.2405, 0.5888, 0.7595]], "relaxed_in": "HSEsol", "starting_structure": "a measured one from the Crystallography Open Database", "before_relaxation": {"space_group": "Pna2_1", "cell": {"a": 8.444, "b": 7.378, "c": 5.142}, "sites": [["Li", "4a", 0.0872, 0.0667, 0], ["B", "4a", 0.0097, 0.6643, 0.1448], ["B", "4a", 0.1571, 0.7485, 0.7651], ["B", "4a", 0.1943, 0.4432, 0.9481], ["O", "4a", 0.0581, 0.7978, 0.9694], ["O", "4a", 0.0865, 0.5044, 0.152], ["O", "4a", 0.1161, 0.2954, 0.8008], ["O", "4a", 0.1613, 0.8748, 0.5707], ["O", "4a", 0.2388, 0.5903, 0.7646]]}}, "values": {"volume_Å3_per_atom": 8.74, "density_g_per_cm3": 2.52, "formation_energy_eV_per_atom": -2.582, "band_gap_eV": 8.29, "least_direct_gap_eV": 8.29, "magnetic_order": "none"}, "measured": ["Measured at 293 K: a = 8.444 Å, b = 7.378 Å and c = 5.142 Å (Acta Crystallographica B, 1997; COD 2101954). The relaxed volume is 1.8% smaller. In the measured cell, the relaxed fractional coordinates put every atom within 0.06 Å of its measured place."], "notes_on_the_results": {"notes": ["Relaxed LiB₃O₅: space group Pna2_1, 36 atoms in the primitive cell, 8.74 Å³ per atom, 2.52 g/cm³", "Neighbours: Li has 4 O at 1.98 to 2.09 Å [LiO₄, with angles of 93 to 141°; 2 more O at 2.75 to 2.83 Å]. B1 and B2 have 3 O at 1.34 to 1.39 Å. B3 has 4 O (2 at 1.45, 1 at 1.47 and 1 at 1.48 Å). O1, O3, O4 and O5 have 2 B at 1.35 to 1.48 Å (119 to 125° apart) and 1 Li at 1.98 to 2.09 Å. O2 has 2 B at 1.34 and 1.45 Å (124° apart). The shortest Li–Li distance is 3.09 Å.", "Formation energy: −2.582 eV per atom, from bcc Li (space group Im-3m), α-rhombohedral B (space group R-3m) and O₂ molecules.", "Magnetism: no moments.", "r²SCAN had relaxed the crystal to 8.88 Å³ per atom.", "Band gap (HSEsol): 8.29 eV, direct, at Γ. On this structure r²SCAN's gap is 7.24 eV, and direct."]}, "run_times": {"this_calculation": ["The learned potential PET-MAD, first guess at the structure, which DFT may not use (36 atoms): 16 s on 4 vCPUs (Intel Xeon).", "r²SCAN single point, 3 runs (36 atoms): from 12 s (12 k-points) to 54 s (45 k-points, spin-polarised) on 4 vCPUs (Intel Xeon), summing to 1.8 min.", "r²SCAN single point (36 atoms, 175 k-points): 20 s on 16 vCPUs (Intel Xeon).", "r²SCAN relaxation (36 atoms, 45 k-points, 6 steps): 23 s on 16 vCPUs (AMD EPYC).", "HSEsol relaxation (36 atoms, 12 k-points, 5 steps): 2.0 min on 16 vCPUs (AMD EPYC).", "r²SCAN single point with band energies (36 atoms, 36 k-points, bands at 81 k-points): 17 s on 16 vCPUs (AMD EPYC).", "r²SCAN single point with band energies (36 atoms, 36 k-points, bands at 5 k-points): 16 s on 4 vCPUs (AMD EPYC).", "HSEsol single point (36 atoms, 24 k-points): 35 s on 16 vCPUs (AMD EPYC).", "Together these used 66 vCPU-minutes."]}}